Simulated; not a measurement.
{"formula": "Tl2O", "space_group": "R-3m", "property": "relaxed structure and ground state", "method": {"name": "BLYP", "program": "dft", "in_general": "The crystal is relaxed with density functional theory in a plane-wave PAW code, using BLYP, a GGA functional, with spin. DFT starts from a learned potential's guess (PET-MAD or PET-OMat) where that lies near the starting structure, and from the starting structure too where the guess goes far. A few collinear magnetic orders are tried wherever a moment survives, and the relaxation keeps the starting symmetry unless such an order lowers it. All this is at 0 K, for perfectly ordered crystals, without zero-point energy, spin–orbit coupling, a Hubbard U or long-range dispersion forces.", "caveats": ["Spin–orbit coupling, which is left out, may narrow this gap. In our tests on 202 insulators with thallium, pooled over methods from PBE and r²SCAN to hybrids and G₀W₀, it took 0.15 eV off the gap in the median, and up to 1.0."]}, "caution": "Some of these results are doubtful; see the notes after them.", "values": {"volume_Å3_per_atom": 49.38, "density_g_per_cm3": 4.76, "formation_energy_eV_per_atom": -0.663, "band_gap_eV": 1.31, "least_direct_gap_eV": 1.31, "magnetic_order": "none"}, "structure": {"cell": {"a": 3.731, "c": 73.736}, "sites": [["Tl", "6c", 0, 0, 0.1033], ["Tl", "6c", 0, 0, 0.2711], ["O", "6c", 0, 0, 0.4161]], "relaxed_in": "BLYP", "starting_structure": "a measured one from the Crystallography Open Database", "before_relaxation": {"space_group": "R-3m", "cell": {"a": 3.516, "c": 37.84}, "sites": [["Tl", "6c", 0, 0, 0.123], ["Tl", "6c", 0, 0, 0.29], ["O", "6c", 0, 0, 0.417]]}}, "measured": ["The calculation began from the structure of COD 1528007 (Sabrowsky, Zeitschrift für anorganische und allgemeine Chemie 381, 266, 1971)."], "notes_on_the_results": {"notes": ["Relaxed Tl₂O: space group R-3m, 6 atoms in the primitive cell, 49.38 Å³ per atom, 4.76 g/cm³", "Neighbours: Tl1 has 3 O at 2.63 Å [TlO₃ trigonal pyramid]. Tl2 has 3 O at 2.63 Å [TlO₃ trigonal pyramid]. O has 6 Tl at 2.63 Å [OTl₆ octahedron]. The shortest Tl–Tl distance is 3.72 Å.", "The strongest bonds, judged by their lengths, form layers.", "DFT ends in this structure from a learned potential's guess, which lay near the starting structure.", "Formation energy: −0.663 eV per atom, from hcp Tl (space group P6_3/mmc) and O₂ molecules.", "Magnetism: no moments survive from a start with parallel spins.", "Band gap (BLYP): 1.31 eV, direct, at the zone-boundary point k = (0, 0.5, 1). Spin–orbit coupling, which is left out, may narrow this gap. In our tests on 202 insulators with thallium, pooled over methods from PBE and r²SCAN to hybrids and G₀W₀, it took 0.15 eV off the gap in the median, and up to 1.0. Here k is in the reciprocal axes of the conventional cell."], "on_the_method": {"caveats": ["Its layers, chains or molecules are all but unbound in this functional, so its volume probably depends on where the relaxation stopped."]}}, "run_times": {"this_calculation": ["BLYP single point (6 atoms, 100 k-points, spin-polarised): 7 s on 4 vCPUs (AMD EPYC).", "BLYP relaxation, unconverged (6 atoms, 128 k-points, 30 steps): 90 s on 4 vCPUs (AMD EPYC).", "BLYP relaxation, 2 runs (6 atoms, 2 steps): 6 s (169 k-points) and 10 s (64 k-points, cell with vacuum) on 4 vCPUs (AMD EPYC).", "BLYP single point with band energies, 2 runs (6 atoms, 49 k-points, cell with vacuum): 7 s (bands at 10 k-points) and 11 s (bands at 36 k-points) on 4 vCPUs (AMD EPYC).", "Together these used 8.7 vCPU-minutes."]}}